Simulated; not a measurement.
{"formula": "Sc6Ni7Al16", "space_group": "Fm-3m", "property": "phonon-limited electrical resistivity", "method": {"name": "An attempt at harmonic phonons and their coupling to the electrons by linear response in r²SCAN, without spin–orbit coupling, and then at the Boltzmann equation, whose result our own script scales to the converged plasma energy", "program": "dft", "known_error": "In our tests it gave 0.35 to 1.6 times the measured resistivities of 37 compounds, and typically 0.85 times."}, "notes": ["The DFT code relaxed the crystal again in r²SCAN, where its volume is the same. Linear response gave its harmonic phonons and their coupling to the electrons, on a mesh that stands for a supercell 12 Å wide. The electrons' smearing of 0.4 eV, with which the phonons were calculated, can hide a weak charge-density wave. For the sums over the Fermi surface, the phonons and their coupling were interpolated onto a much denser mesh."], "caution": "Some of these results are doubtful; see the notes after them.", "structure": {"cell": {"a": 12.036}, "sites": [["Sc", "24e", 0.3034, 0, 0], ["Ni", "4a", 0, 0, 0], ["Ni", "24d", 0, 0.25, 0.25], ["Al", "32f", 0.1191, 0.1191, 0.1191], ["Al", "32f", 0.3328, 0.3328, 0.3328]], "relaxed_in": "r²SCAN", "starting_structure": "a calculated one from the Materials Project"}, "values": {"resistivity_300K_microohm_cm": null}, "ground_state": {"method": "r²SCAN", "program": "dft", "energy_above_hull_meV_per_atom": 12, "magnetic_order": "ferromagnetic", "kind_of_order_is_decided_in_this_method": false}, "notes_on_the_results": {"notes": ["No value is given. The ground state has moments, which a run in PBEsol didn't keep, and this calculation is of the crystal without them.", "The run's numbers follow all the same. They may be far off.", "By the Boltzmann equation, phonons give a perfect crystal 101 μΩ cm at 300 K.", "Carriers, in r²SCAN: a plasma energy of 2.38 eV, 0.76 states per eV per atom at the Fermi level, and a root mean square speed of 0.21 × 10⁶ m/s. The density of states is averaged over much less than 0.1 eV, and a mean over that range differs from it.", "Scattering: λ = 0.55, and λ_tr = 0.52 with each collision counted by how much it turns the current. Half of λ_tr comes from phonons under 19.2 meV. The lifetime, by Drude's formula, is 8.61 fs.", "In μΩ cm, the resistivity is 1207 λ_tr over the square of the plasma energy in eV, times 0.93 for how fully 300 K excites the phonons, and times 0.98 for the rest: the current favours the states that scatter least, and the bands change within kT of the Fermi level. With only the temperature and the phonons' excitation changed, as in Ziman's formula, it rises by 0.380% per K at 300 K, and falls to 13.1 μΩ cm at 77 K, where that formula errs high. Half of the resistivity at 77 K comes from phonons under 16.4 meV.", "The mean free path, weighted by the current, is 3.46 nm. A square wire 8 nm wide along an edge of the cubic cell would have 133 μΩ cm, if its walls scatter every electron diffusely. Wires in other directions may differ: in our two tests on cubic metals, they gave up to 7% more in NiAl, and about twice as much in ReO₃.", "By Drude's formula, the resistivity is scaled from the plasma energy on the Fermi surface's mesh to the converged one. The mean free path isn't scaled, and its change with the mesh isn't given. With an eighth of the points on the mesh for the Fermi surface, the resistivity comes out within 1%, and the wire's differs by 12%. The full mesh's density of states is within 3% of the converged one. The phonons' own mesh wasn't refined. At q = (0.5, 0.5, 0.5) in the reciprocal axes of the cell that is given, where a distortion would double the primitive cell, the phonons are merely interpolated, so an instability there could be missed.", "The Fermi level lies on a narrow peak, where the density of states is 33% above its mean over about 0.2 eV either way. The smeared phonons don't feel that peak, and scattering would wash it out, so λ may be too high. Spin fluctuations are left out, and if they are strong here they would add to the resistivity.", "The remaining notes are on the crystal's structure and ground state.", "The magnetic order is undecided, since the lowest states are too close to rank with confidence. DFT often gives a metal weak moments that the real one lacks, so this one's may not be real."]}, "run_times": {"this_property": ["r²SCAN single point (29 atoms, 3×3×3 k-mesh): 18 s on 4 vCPUs (Intel Xeon).", "r²SCAN single point (29 atoms, 6×6×6 k-mesh): 12 s on 16 vCPUs (Intel Xeon).", "r²SCAN relaxation (29 atoms, 5×5×5 k-mesh, 3 steps): 17 s on 16 vCPUs (Intel Xeon).", "r²SCAN DFPT electron–phonon coupling with its ground state, Boltzmann resistivity and Eliashberg equations (29 atoms, 108 k-points, 4-point q-mesh, 2,048-point fine k- and q-mesh): 7.4 h on 60 vCPUs (Intel Xeon).", "Together these used 446 vCPU-hours."]}}